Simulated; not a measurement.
{"formula": "ZrRh2Zn", "space_group": "P4/mmm", "property": "Bader charges", "method": {"name": "r²SCAN, with Bader's analysis of the density", "program": "our DFT code", "known_error": "In our tests on over 100 crystals, our DFT code's and VASP's mean charges of an element differed by 0.01 e in the median, and by about 0.3 e at most, in perchlorates, where our DFT code's match a calculation with all the electrons."}, "notes": ["A Bader charge is not an oxidation state: in a salt it's usually smaller, and in an alloy it also counts how the atoms share the space.", "Our own script averages the atoms' charges, and gives any maximum of the density on a bond between two like atoms of a non-metal or metalloid to those atoms.", "Electrons between the atoms, as in an electride, count as an atom's unless the density has a maximum there."], "values": {"mean_charges_e": {"Zr": 1.69, "Rh": -0.94, "Zn": 0.2}, "mean_basin_volumes_Å3": {"Zr": 12.1, "Rh": 18.2, "Zn": 12.3}}, "structure": {"cell": {"a": 4.203, "c": 3.443}, "sites": [["Zr", "1a", 0, 0, 0], ["Rh", "2e", 0, 0.5, 0.5], ["Zn", "1c", 0.5, 0.5, 0]], "relaxed_in": "r²SCAN", "starting_structure": "a calculated one from the Open Quantum Materials Database"}, "ground_state": {"method": "r²SCAN", "program": "our DFT code", "energy_above_hull_meV_per_atom": 15, "magnetic_order": "none"}, "notes_on_the_results": {"notes": ["The remaining notes are on the crystal's structure and ground state.", "The crystal lies 15 meV per atom above another structure of this formula, one from the Materials Project in space group Fm-3m."]}, "run_times": {"this_property": ["Our DFT code, r²SCAN single point with Bader charges (4 atoms, 3,328 k-points): 20 s on 4 vCPUs (AMD EPYC)."]}}